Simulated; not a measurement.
{"formula": "Ta5VSb2", "space_group": "P-4m2", "property": "optical response and colour of a metal", "method": {"name": "r²SCAN", "program": "dft", "known_error": "In our tests on 21 metals, its reflectance near 633 nm missed the measured one by 4 percentage points in the median, but by 19 to 28 in copper, TiN and AuAl₂, and in an earlier test by 38 in VN."}, "notes": ["The spectrum is that of independent particles, without local fields or spin–orbit coupling. The free electrons' damping isn't calculated, but taken as 0.1 eV. The transitions between bands are smeared by 0.1 eV, and their lifetimes, which would smooth peaks and dips, are left out.", "A reflectance is a flat surface's at normal incidence, and the colour is that of its mirror reflection in daylight. They and ε are means over polarisations. The film is free-standing and has that mean ε, and the sunlight is AM1.5G. The sphere is far smaller than the wavelength, and a value for a range is a mean over photon energy.", "The lowest plasmon is taken as the first energy at which ε₁ rises through zero with an ε₂ under 2, or under 5 if that zero is sharp. The strongest peak of energy loss can lie far higher. Over 8 eV ε₁ often grazes zero, so the plasmon can be many eV wide, and another zero could have counted. Its energy hasn't been tested against measurement."], "structure": {"cell": {"a": 5.241, "c": 5.178}, "sites": [["Ta", "1a", 0, 0, 0], ["Ta", "4k", 0.2505, 0.5, 0.2457], ["V", "1d", 0, 0, 0.5], ["Sb", "2g", 0, 0.5, 0.7415]], "relaxed_in": "r²SCAN", "starting_structure": "a calculated one from the Open Quantum Materials Database"}, "values": {"unscreened_plasma_energy_of_free_electrons_eV": 2.37, "polarisation_of_plasmon_and_onset": "none, as they are those of the mean ε", "lowest_plasmon_eV": 20.64, "interband_onset_eV": null, "reflectance_percent": {"450 nm": 54, "550 nm": 55, "633 nm": 56, "650 nm": 56}, "permittivity_at_633_nm": {"ε1": 7.3, "ε2": 28}, "interband_ε2": {"0.5 eV": 80, "0.75 eV": 52, "1 eV": 36, "1.25 eV": 30, "1.5 eV": 34, "2 eV": 28, "3 eV": 21, "5 eV": 13}, "colour_CIELAB": {"L*": 80, "a*": -1, "b*": 1, "C*": 2}, "sunlight_absorbed_by_an_opaque_piece_percent": 42, "daylight_through_a_10_nm_film_percent": 16, "width_of_hyperbolic_range_eV": 0.0, "absorption_of_a_small_sphere_in_water_um2_per_um3": {"400 to 700 nm": 10, "700 to 1350 nm": 3.8}, "mean_interband_ε2_from_800_to_2500_nm": 43}, "ground_state": {"method": "r²SCAN", "program": "dft", "energy_above_hull_meV_per_atom": 25, "magnetic_order": "none"}, "notes_on_the_results": {"notes": ["The free electrons' plasma energy is 2.37 eV (2.4 across c and 2.3 along c). The mean ε₁ first rises through zero at 0.56 eV, but with an ε₂ of 74 that is too damped to count as a plasmon. The lowest zero that is sharp, or has little loss, is the plasmon at 20.64 eV.", "The mean ε₂ of the transitions between bands is already over 1 at 0.3 eV, the lowest energy that is looked at, so no onset is given. A clear window, in which it stays under 1 just above the plasmon, is looked for only where the plasmon lies under 5 eV.", "The absorption of a small sphere of it in water has no strong, clear peak between 0.5 and 5 eV, but rises to 42 μm² per μm³ by 5 eV. The sphere's plasmon needs ε₁ near −3.5 and a small ε₂.", "From 3.00 eV to 4.53 eV, ε₁ is negative for one polarisation and positive for another, and that is the widest of several such stretches. But to count as hyperbolic it has to be larger in size than ε₂ in both, and no such range is 0.05 eV wide. Within that stretch it comes nearest at 4.28 eV, where ε is −2.5 + 13i across c and 2.4 + 15i along c."]}, "run_times": {"this_property": ["r²SCAN single point with independent-particle optics (8 atoms, 432 k-points, 131 bands, k·p interpolation between the k-points): 3.6 min on 4 vCPUs (Intel Xeon)."]}}